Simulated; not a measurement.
{"property": "migration barrier of a dopant or an impurity", "host": "GaSb", "host_structure": "zinc-blende", "guest": "Mo", "defect": "interstitial Mo", "charge": 1, "unpaired_electrons": 1, "choice_of_charge": "A rough first look in r²SCAN tried the charges +2, +1 and 0. This one was taken as the lowest of those over part of the gap. It needn't be the stable one at a given Fermi level.", "definition": "The highest point of the lowest path that was found on which the guest can travel without end in at least one direction, counted from the defect's lowest form (a form is a relaxed local minimum), at a fixed charge and spin. As for diffusion in equilibrium, the path needn't pass through that form, though a guest that starts there has to get out of it first. The guest may take a host atom's site while that atom stays beside it (within 3.3 Å for the lowest form, unless the path has a lower one, and about 4.7 Å on the way, or 0.3 Å more in the larger cell). It leaves out the energy to form the defect, and any trapping at others.", "method": "Plane-wave PAW DFT in our DFT code, on the host's r²SCAN lattice, with the supercell fixed and all atoms free. Forms were relaxed from many starts and joined by climbing-image elastic bands, in r²SCAN at 420 eV, in 64 sites with 2×2×2 k-points. The search then went on from its low forms and hops in 128 sites with one mean-value k-point. In all it took 193 relaxations and 100 bands in r²SCAN. r²SCAN's barrier is from single points on the deciding structures, at 520 eV with 2×2×2 k-points. HSE06's adds to each of those the change from r²SCAN to HSE06 in the 64-site cell, where both relaxed the forms and the bands. HSE06 had no search of its own. The number of unpaired electrons was held, and a path on which it changes could be lower. A charged cell has a uniform background, and no correction, which would nearly cancel in a barrier. There is no zero-point, thermal, spin–orbit or added dispersion term.", "known_errors": "Against measured barriers of interstitials, r²SCAN missed 13 in covalent semiconductors, mostly silicon, by 0.11 eV on average (at worst 0.75 too low); 5 of H, Li and He in TiO₂, SnO₂ and In₂O₃ by 0.42 eV on average (at worst 1.15 too low); and 10 loosely measured ones, most in nitrides, by 0.43 eV on average (at worst 1.15 too low). HSE06 did about as well. None was of a halogen or in HfO₂, ZrO₂ or Al₂O₃, and a measured barrier can include trapping or be along a harder direction. The search can miss a lower form or path. A second one, with other random starts and twice the effort, moved 3 of 97 barriers by over 0.1 eV. VASP, on the same structures, came within 0.02 eV of 18 r²SCAN barriers of closed-shell defects in hosts with a gap, on average, and 0.11 at worst.", "doubts": ["Some of these results are doubtful; see the notes after them."], "migration_barrier_eV": {"r2SCAN": null, "HSE06": null}, "why_null": {"r2SCAN": "An elastic band at the top of the path is highest at an end that lies above its own form, so that hop's saddle wasn't found.", "HSE06": "The runs for its lowest form or its highest saddle gave no result."}, "path": {"about": "Structures and energies here are r²SCAN's as relaxed, before the final single points, and energies count from form A. A letter stands for all of a form's copies by symmetry, and a hop may be taken either way. Up to five of the lowest forms are listed, with those on the path. Other atoms than those named may lie well off their sites. A hop's end can differ from its form's energy, since with few k-points the copies do, and since nearly alike structures count as one form.", "forms": {"A": {"r2SCAN_energy_eV": 0.0, "is": "Mo between the sites. Nearest to the guest are 4 Ga at 2.64 to 2.84 Å and 6 Sb at 3.03 to 3.14 Å."}, "B": {"r2SCAN_energy_eV": 0.34, "is": "Mo on a site of Ga, with a displaced Ga atom 2.5 Å from it. Nearest to the guest are 1 Ga at 2.53 Å and 4 Sb at 2.67 to 2.70 Å."}, "C": {"r2SCAN_energy_eV": 0.96, "is": "Mo between the sites. Nearest to the guest are 1 Ga at 2.51 Å, 3 Sb at 2.70 to 2.83 Å, 2 Ga at 3.00 to 3.04 Å and 1 Sb at 3.04 Å."}, "D": {"r2SCAN_energy_eV": 1.03, "is": "Mo between the sites. Nearest to the guest are 3 Ga at 2.63 to 2.65 Å and 3 Sb at 2.71 to 2.72 Å."}, "E": {"r2SCAN_energy_eV": 1.08, "is": "Mo on a site of Ga, with a displaced Ga atom 2.7 Å from it. Nearest to the guest are 4 Sb at 2.66 to 2.73 Å and 1 Ga at 2.66 Å."}}, "hops": [{"hop": 1, "between": ["C", "A"], "largest_moves": "Mo by 2.6 Å", "r2SCAN_energies_along_it_eV": [1.04, 1.04, 1.11, 1.0, 0.99, 0.0, 0.07], "is_the_highest": true, "its_moments_or_occupations_change_on_the_way": true}, {"hop": 2, "between": ["C", "C"], "largest_moves": "Mo by 0.4 Å", "r2SCAN_energies_along_it_eV": [1.04, 1.02, 1.04, 1.04, 1.07]}], "a_sequence_of_hops_that_repeats": [1, 2, 1], "at_the_highest_saddle": "Nearest to the guest are 2 Ga at 2.62 to 2.71 Å, 3 Sb at 2.67 to 2.83 Å, 1 Ga at 2.92 Å and 1 Sb at 3.10 Å."}, "other_spins_with_energies_over_this_lowest_form": [{"unpaired_electrons": 3, "lowest_form_eV": {"r2SCAN_in_the_smaller_cell": 0.34}, "top_of_its_path_eV": {"r2SCAN_in_the_smaller_cell": 0.74}}, {"unpaired_electrons": 5, "lowest_form_eV": {"r2SCAN_in_the_smaller_cell": 0.3}, "top_of_its_path_eV": {"r2SCAN_in_the_smaller_cell": 0.66}}], "r2SCAN_as_relaxed_by_sites_in_the_supercell_eV": {"64": 1.16, "128": 1.11, "64, for the larger cell's form and saddle": 1.18}, "structures": {"about": "The cells are the host's r²SCAN ones. The atoms are those within 4.5 Å of the guest, in Å from it, as r²SCAN relaxed them. The saddle needn't lie beside the lowest form.", "space_group": "F-43m (216)", "conventional_cell_ang": [[6.132, 0.0, 0.0], [0.0, 6.132, 0.0], [0.0, 0.0, 6.132]], "supercell_ang": [[0.0, 12.265, 12.265], [12.265, 0.0, 12.265], [12.265, 12.265, 0.0]], "lowest_form": ["Mo 0.00 0.00 0.00", "Ga 1.54 -1.56 1.47", "Ga 1.54 1.47 -1.56", "Ga -1.52 -1.58 -1.59", "Ga -1.65 1.64 1.64", "Sb -0.05 0.04 3.03", "Sb -0.05 3.03 0.04", "Sb -3.03 0.03 0.03", "Sb 3.14 0.00 -0.01", "Sb -0.03 -3.14 -0.02", "Sb -0.03 -0.02 -3.14"], "highest_saddle": ["Mo 0.00 0.00 0.00", "Ga -0.22 -0.39 -2.59", "Sb -2.08 1.36 -0.97", "Ga 2.67 -0.38 0.31", "Sb 1.14 1.30 2.13", "Sb 1.34 -2.17 -1.22", "Ga -0.36 2.86 0.51", "Sb -1.77 -1.73 1.87", "Ga -0.31 -3.45 0.41", "Ga -3.55 -0.28 0.49", "Ga -0.37 -0.28 3.62", "Sb 1.20 1.20 -4.15"]}, "notes_on_the_results": {"doubts": ["The search reached its limit of time before it had tried every likely hop, so a lower path is likelier than usual.", "If the spin changes on the way, to 3 unpaired electrons, the barrier in r²SCAN in the smaller cell could be as low as 0.74 eV. The crossing between the spins wasn't calculated.", "If the spin changes on the way, to 5 unpaired electrons, the barrier in r²SCAN in the smaller cell could be as low as 0.66 eV. The crossing between the spins wasn't calculated."]}, "warnings_in_any_run_including_those_set_aside": {"cutoff_below_recommended": "The cutoff of 420 eV is below the recommended 500 eV.", "changed_orbitals": "An atom's p, d or f electrons moved to other orbitals or atoms between two SCF runs.", "changed_spin": "The magnetic moment of an atom or the cell changed by 1.1 Bohr magnetons between two SCF runs.", "unstable_start": "The SCF energy dropped by 0.473 eV from the starting state, which is more than expected.", "neb_electronic_states": "The barrier may be based on energies from two different electronic states.", "band_order_not_read": "Two electronic states cross at the path's highest point.", "neb_end_point": "The last end point is roughly 0.004 eV above its minimum, with a residual force of 0.0498 eV/Å, so the barrier from this end point is underestimated.", "barrier_in_doubt": "The path is highest at an end point, so it has no barrier, to the accuracy of force_tolerance."}, "run_times": ["a first look at one charge, with several r²SCAN relaxations side by side, in our DFT code (65 atoms): 6,460 s on 16 vCPUs (AMD EPYC).", "a stretch of the search, which is many r²SCAN relaxations and elastic bands, in our DFT code, 19 runs (65 to 129 atoms): 704 to 8,413 s each on 32 vCPUs (AMD EPYC, Intel Xeon).", "r²SCAN single point, in our DFT code, 10 runs (65 atoms): 70 to 213 s each on 16 vCPUs (AMD EPYC).", "r²SCAN single point, at the higher cutoff and on the finer mesh, in our DFT code, 8 runs (129 atoms): 445 to 1,161 s each on 16 vCPUs (AMD EPYC).", "relaxations in r²SCAN and then in HSE06, in our DFT code, 2 runs (65 atoms): 1,108 to 1,511 s each on 16 vCPUs (AMD EPYC).", "elastic bands in r²SCAN and then in HSE06, with their ends' relaxations, in our DFT code, 11 runs (65 atoms): 2,396 to 17,346 s each on 32 vCPUs (AMD EPYC, Intel Xeon).", "HSE06 single point, in our DFT code (65 atoms): 853 s on 16 vCPUs (AMD EPYC)."]}